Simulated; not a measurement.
{"formula": "CsCeCdS3", "space_group": "Cmcm", "property": "electric field gradients and quadrupole couplings", "method": {"name": "r²SCAN+rVV10", "program": "dft", "known_error": "In our tests on 74 crystals, none a known magnet or with a U, 83 quadrupole couplings lay typically 10% from the measured ones, but small ones can be far off, and in four salts with nearly degenerate d orbitals Fe's Mössbauer splittings were mostly 1.6 to 3 times too large."}, "notes": ["The gradients are for atoms at rest. Vzz is the tensor's principal value of largest size. A coupling is the size of eQVzz/h, for the isotope's tabulated quadrupole moment Q (Stone, IAEA, INDC(NDS)-0833, 2021). A site's number counts its element's sites in the structure's order.", "Spin–orbit coupling is left out, which can move the gradients at and beside Ce. In our tests it moved some heavy elements' by next to nothing, and Bi's in Bi₂Se₃ by over half.", "The gradients are those of the magnetic state, whose order, uneven filling of the orbitals or slight distortion can give a site a gradient or an asymmetry that the structure's symmetry forbids. Where it makes a site's atoms differ, the largest is given. An NQR line leaves out the hyperfine field of that order, which would split it.", "The remaining notes are on the crystal's structure and ground state.", "r²SCAN leaves the 4f electron of trivalent Ce at the Fermi level, which can make an insulator a metal. A partly filled 4f shell has several states in r²SCAN, and a calculation can end in one that is up to 0.1 eV per atom above the lowest.", "r²SCAN+rVV10 can choose the wrong magnetic order, or give one to a crystal that really has none."], "caution": "Some of these results are doubtful; see the notes after them.", "structure": {"cell": {"a": 4.269, "b": 15.203, "c": 11.074}, "sites": [["Cs", "4c", 0, 0.2603, 0.25], ["Ce", "4a", 0, 0, 0], ["Cd", "4c", 0, 0.5414, 0.25], ["S", "4c", 0, 0.9439, 0.25], ["S", "8f", 0, 0.3795, 0.5533]], "relaxed_in": "r²SCAN+rVV10", "starting_structure": "a calculated one from the Open Quantum Materials Database"}, "values": {"sites": {"Cs": {"Vzz_1e21_V_per_m2": 4.24, "asymmetry": 0.28, "isotope": "133Cs", "quadrupole_coupling_size_MHz": 0.352, "highest_NQR_line_MHz": 0.075}, "Ce": {"Vzz_1e21_V_per_m2": null}, "Cd": {"Vzz_1e21_V_per_m2": -9.03, "asymmetry": 0.16}, "S1": {"Vzz_1e21_V_per_m2": 5.76, "asymmetry": 0.91, "Vzz_axis": "along a", "isotope": "33S", "quadrupole_coupling_size_MHz": 9.67, "highest_NQR_line_MHz": 5.46}, "S2": {"Vzz_1e21_V_per_m2": 8.4, "asymmetry": 0.0, "Vzz_axis": "towards a neighbouring Cd", "isotope": "33S", "quadrupole_coupling_size_MHz": 14.1, "highest_NQR_line_MHz": 7.04}}}, "ground_state": {"method": "r²SCAN+rVV10", "program": "dft", "energy_above_hull_meV_per_atom": 0, "magnetic_order": "antiferromagnetic"}, "notes_on_the_results": {"notes": ["In 10²¹ V/m², Vzz comes out as −5.93 (asymmetry 0.86) at Ce. That isn't given as a value, since the f shell may be partly filled, and this calculation can't be relied on for which of its orbitals are filled.", "By Löwdin's projections, S1's p orbital along the axis of Vzz holds 1.61 electrons, and the two across it 1.65 each on average; S2's p orbital along the axis of Vzz holds 1.55 electrons, and the two across it 1.64 each on average. These counts move charge from anions to cations, so they compare only between sites with like neighbours, and to about 0.03 electron. In our tests an imbalance of under 0.2 electron followed the gradient poorly.", "Where the asymmetry is near 1, Vzz's sign and axis say little.", "The remaining notes are on the crystal's structure and ground state.", "Beside the open 4f shell of trivalent Ce, the gap in r²SCAN+rVV10 usually opens at the 4f levels, and one of this size was typically a third of HSE06's in our tests."]}, "run_times": {"this_property": ["r²SCAN+rVV10 single point with electric field gradients (24 atoms, 72 k-points, spin-polarised): 2.5 min on 16 vCPUs (Intel Xeon).", "r²SCAN+rVV10 single point (24 atoms, 72 k-points, spin-polarised): 2.8 min on 16 vCPUs (Intel Xeon).", "Together these used 83 vCPU-minutes."]}}